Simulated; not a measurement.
{"formula": "CuTeSeCl", "space_group": "P2_1/c", "property": "spin–orbit splittings at the band edges", "method": {"name": "r²SCAN with spin–orbit coupling", "program": "dft", "known_error": "In our tests on 11 semiconductors with no atom heavier than tellurium, r²SCAN's split-off energies were typically 5% under the measured ones (in Carrier and Wei, arXiv:cond-mat/0403409), while its gaps are usually too narrow, and its spin splittings have had only one test against measurement (Sakano et al., arXiv:1205.3005)."}, "notes": ["The bands, and so the gap, were made self-consistent with spin–orbit coupling, with no atom moved.", "The crystal has an inversion, which with time reversal keeps every level twofold, so no band's spins are split.", "Coordinates of k are in the reciprocal axes of the conventional cell.", "The remaining notes are on the crystal's structure and ground state.", "r²SCAN+rVV10 puts Cu's and Ag's filled d levels too high, so such a compound's gap is typically 0.6 to 1.1 eV too narrow, and can close."], "values": {"r²SCAN_gap_without_the_coupling_eV": 0.97, "r²SCAN_gap_with_the_coupling_eV": 0.94, "valence_top_at": "zone-boundary point k = (0.5, 0, 0)", "conduction_bottom_at": "Γ", "valence_spin_splitting_meV": 0, "valence_spin_splitting_coefficient_α_eV_Å": 0, "conduction_spin_splitting_meV": 0, "conduction_spin_splitting_coefficient_α_eV_Å": 0}, "structure": {"cell": {"a": 7.953, "b": 4.825, "c": 11.711, "beta": 117.33}, "sites": [["Cu", "4e", 0.1786, 0.146, 0.2472], ["Te", "4e", 0.2751, -0.005, 0.6354], ["Se", "4e", 0.4192, 0.695, 0.8485], ["Cl", "4e", 0.0845, 0.1259, 0.8815]], "relaxed_in": "r²SCAN+rVV10", "starting_structure": "a calculated one from the Open Quantum Materials Database"}, "ground_state": {"method": "r²SCAN+rVV10", "program": "dft", "energy_above_hull_meV_per_atom": 0, "magnetic_order": "none"}, "notes_on_the_results": {"notes": ["Without the coupling, neither edge is a threefold level that lies clear of the other bands, so no split-off energy is given."]}, "run_times": {"this_property": ["r²SCAN single point (16 atoms, 24 k-points): 16 s on 4 vCPUs (AMD EPYC).", "r²SCAN single point (16 atoms, 96 k-points): 13 s on 16 vCPUs (AMD EPYC).", "r²SCAN single point with band energies, 3 runs (16 atoms, 60 k-points): from 13 s (bands at 29 k-points) to 29 s (bands at 111 k-points) on 16 vCPUs (AMD EPYC), summing to 56 s.", "r²SCAN+SOC single point with band energies (16 atoms, 48 k-points, with a search for the band edges over many further k-points): 40 s on 16 vCPUs (AMD EPYC).", "Together these used 30 vCPU-minutes."]}}